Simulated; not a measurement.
{"formula": "Na2Ca2(CO3)3", "space_group": "Amm2", "property": "lattice thermal conductivity", "of": {"temperature_K": 300}, "method": {"name": "the phonons' Boltzmann equation with three-phonon, four-phonon and isotope scattering, and wave-like tunnelling between branches, on forces from r²SCAN", "program": "The DFT code, and phono3py 4.13, with our own scripts for the force constants, the four-phonon rates and the isotopes' scattering", "known_error": "In our test of r²SCAN near 300 K on 44 crystals that are bonded in three dimensions, it lay typically 13% above single crystals' measured values and 50% above polycrystals', and one in ten was off by a factor of 2. Our first tests had four-phonon rates from the quartic constants alone. With this record's method, on r²SCAN's or r²SCAN+rVV10's forces from the DFT code, 68 crystals' conductivities near 300 K lay a median of 12% above their measured values, and missed them by a factor of 1.3 on average. Most of those have no molecular ion."}, "notes": ["The conductivity is a mean over directions, for the perfect lattice as it is at 0 K, whether or not that survives to this temperature.", "The force constants were fitted to the forces in 86 randomly displaced supercells, with Born charges found by perturbation theory with r²SCAN.", "The strongest bonds set the cubic forces' share, which says little of a loosely held atom.", "The carriers' medians are weighted by the heat that each mode carries, and that of the free path needn't be the product of the other two. These medians follow whichever modes still carry the heat, so more scattering can raise them.", "Branches are counted from the lowest at each wavevector.", "The phonons' mesh has 378 wavevectors, and a listed mode's share of the heat is that of all its equivalent wavevectors together. The modes nearest Γ also stand for the longer waves that the mesh misses, so their shares, and those of the lowest frequencies, depend on the mesh.", "Tunnelling between branches is in the conductivity, and is left out of the shares of the heat and of the medians.", "An element's sites are numbered in the order in which the structure lists them.", "Wavevectors q are in the reciprocal axes of the conventional cell.", "The remaining notes are on the crystal's structure and ground state.", "The gap in r²SCAN is typically 20 to 30% too narrow, by our tests."], "values": {"conductivity_W_per_m_K": 1.9, "conductivity_by_axis_W_per_m_K": {"a": 2.1, "b": 1.9, "c": 1.6}, "isotopically_pure_conductivity_W_per_m_K": 1.9, "conductivity_in_100_nm_grains_W_per_m_K": 1.7, "conductivity_by_axis_within_one_100_nm_grain_W_per_m_K": {"a": 1.9, "b": 1.7, "c": 1.4}, "frequency_below_which_heat_is_carried_in_100_nm_grains_cm-1": {"50%": 80, "90%": 230}, "percent_of_heat_by_the_lowest_three_branches_in_100_nm_grains": 69, "lattice_thermal_diffusivity_mm2_per_s": 0.82, "isochoric_heat_capacity_MJ_per_m3_K": 2.27, "heat_carriers": {"median_free_path_nm": null, "median_speed_km_per_s": 3.2, "median_lifetime_ps": null, "percent_of_heat_capacity_that_carries_half_the_heat": null}, "frequency_below_which_heat_is_carried_cm-1": {"50%": 74, "90%": 221}, "percent_of_heat_by_frequency_cm-1": {"0 to 50": 26, "50 to 100": 45, "100 to 150": 11, "150 to 200": 6, "200 to 250": 6, "250 to 300": 3, "over 300": 4}, "percent_of_heat_by_branch": {"1": 23, "2": 24, "3": 26, "4": 3, "5": 3, "6": 2, "7 to 48": 20}, "modes_that_carry_the_most_heat": [{"branch": 3, "at": "q = (0, 0, 1/7)", "equivalent_wavevectors": 2, "frequency_cm-1": 40, "speed_km_per_s": 5.8, "lifetime_ps": null, "percent_of_heat": null}, {"branch": 3, "at": "q = (1/9, 0, 1/7)", "equivalent_wavevectors": 4, "frequency_cm-1": 65, "speed_km_per_s": 6.2, "lifetime_ps": null, "percent_of_heat": null}, {"branch": 3, "at": "q = (1/9, 0, 0)", "equivalent_wavevectors": 2, "frequency_cm-1": 55, "speed_km_per_s": 6.6, "lifetime_ps": null, "percent_of_heat": null}, {"branch": 3, "at": "q = (1/9, 1/3, 0)", "equivalent_wavevectors": 4, "frequency_cm-1": 82, "speed_km_per_s": 6.0, "lifetime_ps": null, "percent_of_heat": null}, {"branch": 3, "at": "q = (1/9, 1/3, 1/7)", "equivalent_wavevectors": 8, "frequency_cm-1": 90, "speed_km_per_s": 5.4, "lifetime_ps": null, "percent_of_heat": null}, {"branch": 3, "at": "q = (0, 1/3, 0)", "equivalent_wavevectors": 2, "frequency_cm-1": 72, "speed_km_per_s": 6.7, "lifetime_ps": null, "percent_of_heat": null}, {"branch": 1, "at": "q = (1/9, 0, 0)", "equivalent_wavevectors": 2, "frequency_cm-1": 25, "speed_km_per_s": 3.4, "lifetime_ps": null, "percent_of_heat": null}, {"branch": 3, "at": "q = (0, 1/3, 1/7)", "equivalent_wavevectors": 4, "frequency_cm-1": 80, "speed_km_per_s": 6.0, "lifetime_ps": null, "percent_of_heat": null}], "heat_capacity_weighted_anharmonic_linewidth_percent_of_frequency": 3.3, "cubic_forces_at_classical_thermal_displacements_percent_of_harmonic": 14, "four_phonon_percent_of_heat_carrying_phonons_scattering": 13, "tunnelling_percent_of_conductivity": 24}, "structure": {"cell": {"a": 4.945, "b": 11.005, "c": 7.072}, "sites": [["Na", "2a", 0, 0, 0], ["Na", "2b", 0.5, 0, 0.3114], ["Ca", "4d", 0, 0.2162, 0.3846], ["C", "2a", 0, 0, 0.6123], ["C", "4e", 0.5, 0.2051, 0.0576], ["O", "2a", 0, 0, 0.4273], ["O", "4d", 0, 0.1018, 0.6992], ["O", "4e", 0.5, 0.1957, 0.4636], ["O", "8f", 0.2735, 0.1547, 0.1023]], "relaxed_in": "r²SCAN", "starting_structure": "a measured one from the Crystallography Open Database"}, "ground_state": {"method": "r²SCAN", "program": "dft", "energy_above_hull_meV_per_atom": 0, "magnetic_order": "none"}, "notes_on_the_results": {"notes": ["The isotopes' scattering is by Tamura's formula, with each atom's density of modes from our own sum over 20,833 wavevectors, in place of phono3py's widths.", "The four-phonon rates are our own sum of the golden rule. Beside the quartic constants, their amplitude has the cubic ones in second order, which cancel much of the quartic term where stiff bonds swing.", "Resonances, which the three-phonon rates already count, are subtracted from the four-phonon ones, and a rate that then falls below zero is set to zero.", "The conductivity along b may not be converged, since the mesh of phonons has no more wavevectors along b than the coarser one that checks it.", "In a piezoelectric crystal single modes' lifetimes are sensitive to the dynamical quadrupoles, which are left out. So the listed modes have no lifetimes or shares of the heat, and only the speed is given for the carriers.", "The conductivity would be 15% higher without four-phonon scattering, and unchanged in the relaxation-time approximation.", "Our own correction for the longest sound waves, which phono3py's mesh samples poorly, gives 12% of the conductivity.", "The grains' walls are taken to scatter every phonon. The conductivity in grains includes 0.45 W/(m K) of tunnelling, which was calculated again with the walls' scattering added to the modes' widths. The values by axis within one grain include tunnelling.", "Tunnelling isn't calculated again for the mean values without four-phonon scattering and with one isotope of each element, but is held at 0.44 W/(m K).", "By the fitted force constants, the lowest optical mode at Γ is 111 cm⁻¹, moving the atoms mostly along a, with 77% of its kinetic energy on O (30% on O2 and 29% on O4) and 16% on Ca; and the lowest mode of the waves that double the cell, at q = (1/2, 1/2, 1/2), is 64 cm⁻¹, with 73% of its kinetic energy on O (26% on O2 and 25% on O3) and 14% on C. A mode can be low because its atoms are heavy, so these shares needn't show which atom is held most loosely.", "A separate calculation of its harmonic spectrum, by frozen waves, found no imaginary mode at its own wavevectors."]}, "run_times": {"this_property": ["Drawing of randomly displaced supercells: 2 s on 4 vCPUs (AMD EPYC).", "r²SCAN single point, 40 runs: from 8 s (80 atoms, 4 k-points) to 14 s (80 atoms, 9 k-points) on 16 vCPUs (AMD EPYC), summing to 6.5 min.", "r²SCAN single point, 50 runs: from 11 s (48 atoms, 4 k-points) to 24 s (80 atoms, 3 k-points) on 4 vCPUs, summing to 13 min.", "r²SCAN DFPT permittivity and Born charges with their ground state (16 atoms, 48 k-points, further k-points of its own for the field's response): 10 s on 16 vCPUs (AMD EPYC).", "phono3py and our own script, phonon Boltzmann transport with three-phonon scattering and randomly sampled four-phonon processes, after a fit of force constants to given forces (16 atoms, 378 three-phonon q-points): 15 min on 16 vCPUs (Intel Xeon).", "Together these used 6.8 vCPU-hours."]}}